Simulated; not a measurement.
{"formula": "Rb2MgHF3", "space_group": "Immm", "property": "relaxed structure and formation energy", "method": {"name": "r²SCAN", "program": "dft", "known_error": "On oxides and halides in our tests, it missed measured formation enthalpies by 0.07 eV per atom and volumes by 1% on average. Its competing phases and elements may have used any of our builds. Put on one zero, their energies agreed within 0.13 meV per atom in nine of ten, but about one magnetic run in fifty ended in another state."}, "notes": ["A learned potential took the relaxation's first steps, and DFT finished it. No distortion of lower symmetry was looked for, except any that an order of spins or orbitals brings, so the crystal may be unstable against one.", "The hull is built from a list of measured and predicted phases of these elements, in the same method. Most of those were relaxed by a learned potential and then loosely by DFT, which in a few left the potential's cell as it was.", "A label such as F1 counts that element's sites, in the structure's order.", "The formation energy is relative to bcc Rb, hcp Mg, H₂ molecules and F₂ molecules.", "Our list of phases has no other structure of this formula, so none was compared.", "The gap in r²SCAN is typically 20 to 30% too narrow, by our tests."], "structure": {"cell": {"a": 4.046, "b": 4.07, "c": 13.83}, "sites": [["Rb", "4i", 0, 0, 0.3507], ["Mg", "2a", 0, 0, 0], ["H", "2b", 0, 0.5, 0.5], ["F", "2d", 0.5, 0, 0.5], ["F", "4i", 0, 0, 0.1445]], "relaxed_in": "r²SCAN", "before_relaxation": {"source": "a calculated one from the Alexandria database", "space_group": "Immm", "cell": {"a": 4.101, "b": 4.14, "c": 14.033}, "sites": [["Rb", "4i", 0, 0, 0.3516], ["Mg", "2a", 0, 0, 0], ["H", "2b", 0, 0.5, 0.5], ["F", "2d", 0.5, 0, 0.5], ["F", "4i", 0, 0, 0.1446]]}}, "values": {"formation_energy_eV_per_atom": -2.592, "energy_above_hull_meV_per_atom": 16, "cohesive_energy_eV_per_atom": 3.76, "band_gap_eV": 5.25, "gap_is_direct": false, "least_direct_gap_eV": 5.93, "density_g_per_cm3": 3.69, "volume_Å3_per_atom": 16.26, "magnetic_order": "none", "dimensions_of_bonding": 3, "is_polar": false, "nearest_neighbours_Å": {"Mg–F": 2.0, "Mg–H": 2.02, "Rb–F": 2.85}, "neighbours": {"Rb": "7 F (1 at 2.85, 4 at 2.87 and 2 at 2.89 Å) and 2 H at 2.90 Å", "Mg": "4 F (2 at 2.00 and 2 at 2.03 Å) and 2 H at 2.02 Å [MgF₄H₂ octahedron]", "H": "2 Mg at 2.02 Å (180° apart) and 4 Rb at 2.90 Å", "F1": "2 Mg at 2.03 Å (180° apart) and 4 Rb at 2.89 Å", "F2": "1 Mg at 2.00 Å and 5 Rb (1 at 2.85 and 4 at 2.87 Å)"}, "shortest_distances_of_other_pairs_Å": {"Rb–Mg": 3.53, "Rb–Rb": 4.0}, "lowest_mixture_of_other_formulas": [{"formula": "Rb2MgF4", "space_group": "I4/mmm", "share_of_atoms": 0.75, "formation_energy_eV_per_atom": -3.368, "structure_is_from": "the Materials Project"}, {"formula": "Rb2MgH4", "space_group": "I4/mmm", "share_of_atoms": 0.25, "formation_energy_eV_per_atom": -0.327, "structure_is_by_analogy": true}], "energy_above_that_mixture_meV_per_atom": 16}, "notes_on_the_results": {"notes": ["Through its 2 H and 4 F, Mg shares corners with 4 Mg (Mg–H/F–Mg 180°). That count leaves out Rb.", "No moments survive from a start with parallel spins.", "The band gap is indirect, from the zone-boundary point k = (0.5, 0, 0.5) to the zone-boundary point k = (0, 0, 1). The least direct gap lies at the zone-boundary point k = (0, 0, 1). Here k is in the reciprocal axes of the conventional cell."]}, "run_times": {"relaxation_and_ground_state": ["The learned potential PET-MAD, first guess at the structure, which DFT may not use (7 atoms): 14 s on 4 vCPUs (Intel Xeon).", "r²SCAN single point, 2 runs (7 atoms): 5 s (72 k-points, spin-polarised) and 5 s (336 k-points) on 4 vCPUs (AMD EPYC).", "r²SCAN relaxation (7 atoms, 72 k-points, 4 steps): 4 s on 4 vCPUs (AMD EPYC).", "r²SCAN single point with band energies, 2 runs (7 atoms, 72 k-points): 5 s (bands at 106 k-points) and 6 s (bands at 10 k-points) on 4 vCPUs.", "Together these used 2.6 vCPU-minutes."]}}